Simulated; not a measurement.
{"step": "SiHCl3* → SiHCl2* + Cl*", "covered_by": "Si*, 21 in the cell, or 16.9 a nm²", "face": "tetragonal MoSi₂(112)", "about": "Part of a network of reactions for the thermal atomic layer deposition of MoSi2 on itself. The slab was cut from the crystal at rev-vdW-DF2's lattice (a = 3.215, c = 7.867 Å), and is 8.3 Å thick, with its lowest 57% of atoms held and Si outermost. In rev-vdW-DF2 it had the lowest surface energy of 19 endings of 9 low-index faces that aren't polar, each in its smallest cell, at chemical potentials midway between those of the film's equilibria with its two neighbouring solids. In rev-vdW-DF2's tests of this slab with Cl, CO and an adatom, a finer k-mesh than the energies' moved an energy of adsorption by up to 0.02 eV (1.8%), a wider cell (where the site was the same) by 0.03 eV (2.3%), and more held layers by 0.09 eV (7.4%), where the percentages are of those energies' mean size. Its outer atoms shift off their symmetric places, in patterns that lie within 0.02 eV a cell of one another. The film is taken to be this form of the crystal, though it may grow in another, or be amorphous.", "method": "Plane-wave PAW DFT in our DFT code. rev-vdW-DF2 made the structures and vibrations, from starts that learned potentials proposed, and r²SCAN+rVV10, optB88-vdW and RPBE are single points on those structures. optB88-vdW is close kin to rev-vdW-DF2, so their agreement shows little. RPBE has no dispersion, so it binds large fragments too weakly, to the slab and to each other. A star marks what is adsorbed. Energies are electronic, with no zero-point energy unless they say so. PET-MAD ran with D3 dispersion. The slab is Mo24Si60, with its lowest 48 atoms held, in a cell of 1.24 nm² by 27.5 Å, with a dipole correction. Its k-mesh is 2×2 shifted for structures and 3×3 for energies, which are extrapolated from a Gaussian smearing of 0.2 eV. Each energy had a search for lower electronic states. rev-vdW-DF2's also tested for a magnet, and the other methods have spin only where it found one. In a bond or a structure the slab's atoms are marked (s) and the layer's (l), and z is from the slab's highest atom under the layer alone. Atoms count as bonded within 1.22 times the sum of their covalent radii plus 0.1 Å, and hollows of different stacking aren't told apart. Wavenumbers are with the slab held still, so by the reduced mass the stretch of a bond to one of its atoms is too low, by up to about half where that atom is much the lighter. The layer is held still too, so the stretch of a heavy atom's bond to one of its light atoms can be several times too low. The layer serves as the surface. Its atoms stay near their places in the lowest arrangement found in which all touch the slab, and none of the slab's moves by over about 1.8 Å. Each energy is taken against that layer alone. Whatever the equation names is added to the whole layer. Whether such a layer would form, or last at a process's temperature, isn't tested here. Each reactant and product is at its lowest found, in a cell of its own with the whole layer. But SiHCl3* was sought by landing the free molecule, so a lower form may lie behind a barrier. A path may pass through such a form, and the values still count from the given one.", "the_layer_alone_in_rev-vdW-DF2": {"copies_by_their_bonds": {"Si to 1 Si": 10, "Si to 1 Mo and 2 Si": 5, "Si to 1 Mo and 3 Si": 2, "no bond to the slab": 2, "Si to 1 Mo and 1 Si": 1, "Si to 1 Mo and 4 Si": 1}, "contacts_of_bonding_length_between_copies": {"Si–Si": 33}, "it_rebuilds_the_face": "It moves atoms of the slab by up to about 1.6 Å."}, "search": "The learned potential PET-MAD began 18 scans and 40 guesses with the bonds half made, and refined the lowest. DFT tried 2 of its lowest paths, and a lower one may exist. Moves between sites are taken to be faster than the step.", "known_errors": ["Against 15 barriers of small molecules on Ru, Rh, Ir and NiAl, derived from measurements (three are those of functionals that match molecular beams, one of them RPBE), the mean absolute error was 0.41 eV (46% of the mean size) in rev-vdW-DF2, 0.50 (55%) in r²SCAN+rVV10, 0.35 (39%) in optB88-vdW and 0.16 (18%) in RPBE. On average rev-vdW-DF2 put the 7 from the gas 0.56 eV (77%) too low, the 5 splittings on the surface 0.29 eV (31%) too low and the 3 recombinations 0.28 eV (22%) too high. In rev-vdW-DF2, 29 differences between them of over 0.2 eV (0.87 on average) were 58% off, and 86% had the right sign. So rev-vdW-DF2 missed our pass mark (0.2 eV and 25%, with differences under 50% off and 85% right in sign). RPBE met it. Trends between faces are barely tested. No measured case had a halogen, a precursor or a large ligand, or was on Mo or a silicide.", "That check is of clean faces. Among spectators only two values were checked, water's binding among O on Ru and CO's barrier to burning among O on Rh (with 0.44 of a layer, against the measured 0.5), and the mean absolute error was 0.18 eV (20% of the mean size) in rev-vdW-DF2, 0.33 (37%) in r²SCAN+rVV10, 0.18 (21%) in optB88-vdW and 0.27 (30%) in RPBE. These are too few for a pass.", "A lower arrangement may exist. A fragment that is no step's reactant has seldom had such a start.", "Of 161 random states and tops on covered faces, a search twice as long from another seed found one lower by over 0.1 eV for 29 (18%), by 1.12 eV at most, and only a higher one for 25. It found one for 1 of the 2 that had none.", "In 14 random cases with no spin in the narrower cells, VASP's r²SCAN+rVV10 gave the saddles' heights over their two ends within 0.008 eV of this program's on average (1.0% of their mean size), and 0.04 eV at worst."], "outcome": "The top is a saddle that was converged on DFT's forces, with a negative curvature along its mode. DFT relaxations from its two sides gave the structures before and after it. Those could stop at 0.05 eV/Å, so either may be a shelf and no true minimum.", "top_above_the_reactants_eV": {"covered": {"rev-vdW-DF2": 0.58, "r²SCAN+rVV10": 0.69, "optB88-vdW": 0.62, "RPBE": 0.68, "range": "0.11 eV, 17% of their mean size (0.11 eV without RPBE)"}, "clean": {"rev-vdW-DF2": 0.56, "r²SCAN+rVV10": 0.69, "optB88-vdW": 0.65, "RPBE": 0.81}}, "top_above_the_free_molecule_eV": {"covered": {"rev-vdW-DF2": 0.13, "r²SCAN+rVV10": 0.22, "optB88-vdW": 0.08, "RPBE": 0.97, "range": "0.89 eV, 254% of their mean size (0.14 eV without RPBE)", "signs": "agree"}, "clean": {"rev-vdW-DF2": 0.17, "r²SCAN+rVV10": 0.28, "optB88-vdW": 0.15, "RPBE": 1.04}}, "top_above_the_products_eV": {"covered": {"rev-vdW-DF2": 1.91, "r²SCAN+rVV10": 2.17, "optB88-vdW": 1.96, "RPBE": 1.94, "range": "0.26 eV, 13% of their mean size (0.26 eV without RPBE)"}, "clean": {"rev-vdW-DF2": 1.86, "r²SCAN+rVV10": 2.09, "optB88-vdW": 1.94, "RPBE": 2.06}}, "reaction_energy_eV": {"covered": {"rev-vdW-DF2": -1.33, "r²SCAN+rVV10": -1.48, "optB88-vdW": -1.34, "RPBE": -1.26, "range": "0.22 eV, 16% of their mean size (0.15 eV without RPBE)", "signs": "agree"}, "clean": {"rev-vdW-DF2": -1.3, "r²SCAN+rVV10": -1.4, "optB88-vdW": -1.29, "RPBE": -1.25}}, "rise_of_the_top_from_the_clean_face_eV": {"rev-vdW-DF2": -0.04, "r²SCAN+rVV10": -0.06, "optB88-vdW": -0.07, "RPBE": -0.06, "range": "0.03 eV, of values near zero (0.03 eV without RPBE)", "signs": "agree"}, "rates": {"about": "By transition-state theory, at kT/h over the highest in free energy of the top and the two sides, with no tunnelling, diffusion or count of equivalent paths. Where two fragments meet, a constant is per site, and is to be multiplied by both coverages. The adsorbate's atoms vibrate harmonically on a rigid slab, with imaginary modes and those under 50 cm⁻¹ raised to that, which understates the entropy of what is loosely bound. They leave out the layer's own vibrations and the entropy of its arrangements.", "°C": [200, 300, 400], "forward": {"rev-vdW-DF2_zero_point_change_to_the_top_eV": -0.03, "rev-vdW-DF2_prefactor_over_the_top_at_300_°C_per_s": "8.5e+11", "log10_rate_constant_per_s": {"rev-vdW-DF2": [6.1, 7.1, 7.9], "r²SCAN+rVV10": [4.9, 6.1, 7.0], "optB88-vdW": [5.6, 6.7, 7.5], "RPBE": [5.0, 6.3, 7.1], "range": [1.2, 1.0, 0.9], "range_without_RPBE": [1.2, 1.0, 0.9]}}, "backward": {"rev-vdW-DF2_zero_point_change_to_the_top_eV": -0.02, "rev-vdW-DF2_prefactor_over_the_top_at_300_°C_per_s": "2.2e+12", "log10_rate_constant_per_s": {"rev-vdW-DF2": [-7.9, -4.3, -1.8], "r²SCAN+rVV10": [-10.6, -6.6, -3.8], "optB88-vdW": [-8.4, -4.8, -2.2], "RPBE": [-8.1, -4.5, -2.0], "range": [2.7, 2.3, 2.0], "range_without_RPBE": [2.7, 2.3, 2.0]}}, "from_the_gas": {"about": "Of an ideal gas that is trapped at every collision, and then either leaves or takes this step, on 15 sites a nm².", "collisions_per_site_and_s_at_10_Pa": [6900.0, 6300.0, 5800.0], "log10_chance_per_collision": {"rev-vdW-DF2": [-5.6, -5.2, -4.9], "r²SCAN+rVV10": [-6.6, -6.0, -5.6], "optB88-vdW": [-5.1, -4.8, -4.5], "RPBE": [-14.6, -12.6, -11.2], "range": [9.5, 7.8, 6.7], "range_without_RPBE": [1.5, 1.2, 1.1]}}}, "in_rev-vdW-DF2": {"apart": {"SiHCl3*": "no bond to the slab", "Cl*": "Cl to 1 Si", "SiHCl2*": "Si to 1 Si"}, "along_the_path": {"before": {"eV_against_the_top_on_the_structures_mesh": -0.45, "parting_Cl1–Si2_Å": 2.05, "bonded": "no bond to the slab"}, "top": {"eV_against_the_top_on_the_structures_mesh": 0.0, "parting_Cl1–Si2_Å": 2.21, "bonded": "Cl to 1 Si; Si to 1 Si"}, "after": {"eV_against_the_top_on_the_structures_mesh": -1.55, "parting_Cl1–Si2_Å": 3.75, "bonded": "Cl to 1 Si; Si to 1 Si"}}, "at_the_top": {"bonds_to_the_slab_Å": {"Cl1–Si(l)": [2.46], "Si2–Si(l)": [2.84]}, "own_bonds_Å": {"Cl1–Si2": 2.21, "Si2–H3": 1.48, "Si2–Cl4": 2.07, "Si2–Cl5": 2.1}, "bader_charge_e": -0.23, "bader_charges_e": {"Cl1": -0.69, "Si2": 2.53, "H3": -0.6, "Cl4": -0.74, "Cl5": -0.73}, "work_function_eV": {"the_layer_alone": 4.42, "with_it": 4.69}, "wavenumbers_cm-1": "90i 19 38 46 79 89 164 192 227 307 430 470 556 807 2135", "structure_Å": "Cl1 0.00 0.00 5.02; Si2 2.01 -0.87 4.71; H3 3.11 -0.07 4.13; Cl4 1.90 -2.94 4.58; Cl5 2.52 -0.65 6.74; Si(l) -0.92 -0.17 2.75; Si(l) 1.16 -0.89 2.01"}}, "notes": ["SiHCl3* is taken as it lands from the gas, with no full bond from its Si to the slab. A form with one may be much lower, and may be the one in which it lands on another face.", "In RPBE the reactant lies above the free molecule at this structure, so barriers and rates from that state mean little there."], "doubts": ["Some of these results are doubtful; see the notes after them."], "notes_on_the_results": {"doubts": ["SiHCl3* moves distant atoms of the slab or the layer by up to 0.58 Å, so its energy may include a change of the face itself.", "Cl* moves distant atoms of the slab or the layer by up to 0.56 Å, so its energy may include a change of the face itself.", "SiHCl2* moves distant atoms of the slab or the layer by up to 1.16 Å, so its energy may include a change of the face itself.", "In rev-vdW-DF2 1 of 5 starts of SiHCl2* on the clean face didn't stay as they were. The lowest of those became SiHCl* + Cl*, 0.03 eV below the given state, which may be short-lived.", "The top moves distant atoms of the slab or the layer by up to 0.79 Å, so its energy may include a change of the face itself."]}, "run_times": ["a search for a fragment's layers with the learned potential PET-MAD (113 atoms): 2,237 s on 16 vCPUs (AMD EPYC).", "anneals by molecular dynamics, and relaxations with a learned potential, and not DFT (105 atoms): 147 s on one shared H100.", "relaxations with a learned potential, and not DFT (105 atoms): 1 s on one shared H100.", "rev-vdW-DF2 relaxation of a slab in our DFT code, 5 runs (105 atoms): 83 to 155 s each on 16 vCPUs (AMD EPYC).", "rev-vdW-DF2 single point on a slab in our DFT code, with a search for lower electronic states, 4 runs (105 to 110 atoms): 18 to 872 s each on 16 vCPUs (AMD EPYC, Intel Xeon).", "a search for a fragment's poses with the learned potential PET-MAD (110 atoms): 701 s on 16 vCPUs (AMD EPYC).", "a search for a step's saddles with the learned potential PET-MAD (110 atoms): 1,694 s on 16 vCPUs (AMD EPYC).", "rev-vdW-DF2 search for a saddle and its ends in our DFT code, with the learned potential PET-MAD choosing the steps (110 atoms): 684 s on 16 vCPUs (AMD EPYC).", "r²SCAN+rVV10 single point on a slab in our DFT code, with a search for lower electronic states, 2 runs (105 to 110 atoms): 279 to 304 s each on 16 vCPUs (AMD EPYC, Intel Xeon).", "optB88-vdW single point on a slab in our DFT code, with a search for lower electronic states, 2 runs (105 to 110 atoms): 37 to 67 s each on 16 vCPUs (AMD EPYC, Intel Xeon).", "RPBE single point on a slab in our DFT code, with a search for lower electronic states, 2 runs (105 to 110 atoms): 45 to 55 s each on 16 vCPUs (AMD EPYC, Intel Xeon).", "rev-vdW-DF2 force constants of an adsorbate by finite differences in our DFT code (110 atoms): 548 s on 16 vCPUs (Intel Xeon)."]}